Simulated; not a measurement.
{"series": "Core levels of the products of the adsorption of the compounds MMe3 on bare Si(100), with buckled dimers (p(2×2))", "what_changes": "the central atom M", "about": "These values are gathered from the members' own records, and the series may have further members that aren't given here. A pair of members is compared in the methods that have both. The methods disagree on it if two put it in opposite orders, each by more than any stated margin, and it's otherwise too close to tell if one is within that margin. Signs are counted likewise. A percentage is null where the mean size is within the margin. Agreement between methods doesn't show that they're right.", "quantities": [{"quantity": "shift of the named atom's line from the free molecule's, in eV", "methods_and_checks": ["Plane-wave PAW DFT in VASP 6.6.1, as the difference of total energies with and without a core hole, corrected on a surface for the hole's periodic images. Each functional takes the same structure, which r²SCAN+rVV10 in our DFT code relaxed, mostly from a learned potential's proposal. Each element's binding energies are tied to one measured line, so the functionals' agreement on their size shows little, and it's their changes between members that test them. The runs have a frozen core, and on our test molecules r²SCAN's 2p shifts of Al, Si, P and S were on average 6 to 7% larger than all-electron PySCF's, by up to 0.6 eV, and some metals' were off by as large a share or more. A small shift whose initial- and final-state parts nearly cancel can be off by a larger one. A member with unlike atoms of an element gives the sort that its note names. Unless the quantity names an element, that atom can be of another element from one member to the next, as the one that binds comes first. Outside metals each face has its own zero, its vacuum level, so a change of binding energy between faces includes that of their potentials, and spectra wouldn't show it as it stands. Members can differ in their site and coverage, and their own records have the known errors."], "members": [{"member": "BMe3", "note": "1s of B in C2H6B, bonded to 2 C, and to Si of the surface; counted from free BMe3's B bonded to 3 C; its own record has a doubt; its sort is unchecked against measurements. Its energy was slow to settle, probably as electrons drifted into a level that the hole pulls down, so every functional's value may include some or all of that transfer.", "r²SCAN": -1.62, "HSE06": -1.51, "PBEsol": -1.66}, {"member": "AlMe3", "note": "2p3/2 of Al in C2H6Al, bonded to 2 C, and to 2 Si of the surface; counted from free AlMe3's Al bonded to 3 C; its sort is unchecked against measurements", "r²SCAN": -2.06, "HSE06": -2.07, "PBEsol": -2.05}, {"member": "GaMe3", "note": "2p3/2 of Ga in C2H6Ga, bonded to 2 C, and to Si of the surface; counted from free GaMe3's Ga bonded to 3 C; its sort is unchecked against measurements", "r²SCAN": -1.04, "HSE06": -1.02, "PBEsol": -1.14}, {"member": "InMe3", "note": "3d5/2 of In in CH3In, bonded to C, and to 2 Si of the surface; counted from free InMe3's In bonded to 3 C; its sort is unchecked against measurements", "r²SCAN": -1.06, "HSE06": -1.01, "PBEsol": -1.18}], "agreement": {"margin": 0.1, "all methods": {"on_each_member's_sign": {"agree": 4, "disagree": 0}, "on_each_pair's_order": {"agree": 5, "disagree": 0, "too_close_to_tell": 1}}, "HSE06 against r²SCAN": {"on_each_member's_sign": {"agree": 4, "disagree": 0}, "on_each_pair's_order": {"agree": 5, "disagree": 0, "too_close_to_tell": 1}, "mean_difference": 0.0425, "mean_absolute_difference_as_percent_of_the_mean_size": 3.3, "mean_absolute_difference_in_changes_between_members_as_percent_of_their_mean_size": 10.8}, "PBEsol against r²SCAN": {"on_each_member's_sign": {"agree": 4, "disagree": 0}, "on_each_pair's_order": {"agree": 5, "disagree": 0, "too_close_to_tell": 1}, "mean_difference": -0.0625, "mean_absolute_difference_as_percent_of_the_mean_size": 4.7, "mean_absolute_difference_in_changes_between_members_as_percent_of_their_mean_size": 12.4}}}, {"quantity": "C 1s binding energy from the clean face's vacuum level, in eV", "methods_and_checks": ["Plane-wave PAW DFT in VASP 6.6.1, as the difference of total energies with and without a core hole, corrected on a surface for the hole's periodic images. Each functional takes the same structure, which r²SCAN+rVV10 in our DFT code relaxed, mostly from a learned potential's proposal. Each element's binding energies are tied to one measured line, so the functionals' agreement on their size shows little, and it's their changes between members that test them. The runs have a frozen core, and on our test molecules r²SCAN's 2p shifts of Al, Si, P and S were on average 6 to 7% larger than all-electron PySCF's, by up to 0.6 eV, and some metals' were off by as large a share or more. A small shift whose initial- and final-state parts nearly cancel can be off by a larger one. A member with unlike atoms of an element gives the sort that its note names. Unless the quantity names an element, that atom can be of another element from one member to the next, as the one that binds comes first. Outside metals each face has its own zero, its vacuum level, so a change of binding energy between faces includes that of their potentials, and spectra wouldn't show it as it stands. Members can differ in their site and coverage, and their own records have the known errors."], "members": [{"member": "BMe3", "note": "1s of C in CH3, bonded to 3 H, and to Si of the surface; its sort is unchecked against measurements", "r²SCAN": 288.89, "HSE06": 288.88, "PBEsol": 288.89}, {"member": "AlMe3", "note": "1s of C in CH3, bonded to 3 H, and to Si of the surface; its sort is unchecked against measurements", "r²SCAN": 288.92, "HSE06": 288.91, "PBEsol": 288.9}, {"member": "GaMe3", "note": "1s of C in CH3, bonded to 3 H, and to Si of the surface; its sort is unchecked against measurements", "r²SCAN": 288.87, "HSE06": 288.85, "PBEsol": 288.87}, {"member": "InMe3", "note": "1s of C in CH3, bonded to 3 H, and to Si of the surface; its sort is unchecked against measurements", "r²SCAN": 289.0, "HSE06": 289.0, "PBEsol": 288.99}], "agreement": {"margin": 0.1, "all methods": {"on_each_member's_sign": {"agree": 4, "disagree": 0}, "on_each_pair's_order": {"agree": 1, "disagree": 0, "too_close_to_tell": 5}}, "HSE06 against r²SCAN": {"on_each_member's_sign": {"agree": 4, "disagree": 0}, "on_each_pair's_order": {"agree": 2, "disagree": 0, "too_close_to_tell": 4}, "mean_difference": -0.01, "mean_absolute_difference_as_percent_of_the_mean_size": 0.0, "mean_absolute_difference_in_changes_between_members_as_percent_of_their_mean_size": null}, "PBEsol against r²SCAN": {"on_each_member's_sign": {"agree": 4, "disagree": 0}, "on_each_pair's_order": {"agree": 1, "disagree": 0, "too_close_to_tell": 5}, "mean_difference": -0.0075, "mean_absolute_difference_as_percent_of_the_mean_size": 0.0, "mean_absolute_difference_in_changes_between_members_as_percent_of_their_mean_size": null}}}, {"quantity": "shift from the substrate's own line, of a surface atom that the species has changed, in eV", "methods_and_checks": ["Plane-wave PAW DFT in VASP 6.6.1, as the difference of total energies with and without a core hole, corrected on a surface for the hole's periodic images. Each functional takes the same structure, which r²SCAN+rVV10 in our DFT code relaxed, mostly from a learned potential's proposal. Each element's binding energies are tied to one measured line, so the functionals' agreement on their size shows little, and it's their changes between members that test them. The runs have a frozen core, and on our test molecules r²SCAN's 2p shifts of Al, Si, P and S were on average 6 to 7% larger than all-electron PySCF's, by up to 0.6 eV, and some metals' were off by as large a share or more. A small shift whose initial- and final-state parts nearly cancel can be off by a larger one. A member with unlike atoms of an element gives the sort that its note names. Unless the quantity names an element, that atom can be of another element from one member to the next, as the one that binds comes first. Outside metals each face has its own zero, its vacuum level, so a change of binding energy between faces includes that of their potentials, and spectra wouldn't show it as it stands. Members can differ in their site and coverage, and their own records have the known errors."], "members": [{"member": "BMe3", "note": "2p3/2 of surface Si bonded to 3 Si, and to C of the species; its sort is unchecked against measurements", "r²SCAN": 0.11, "HSE06": 0.1, "PBEsol": 0.1}, {"member": "AlMe3", "note": "2p3/2 of surface Si bonded to 3 Si, and to C of the species; its sort is unchecked against measurements", "r²SCAN": 0.23, "HSE06": 0.23, "PBEsol": 0.19}, {"member": "GaMe3", "note": "2p3/2 of surface Si bonded to 3 Si, and to C of the species; its sort is unchecked against measurements", "r²SCAN": 0.11, "HSE06": 0.11, "PBEsol": 0.1}, {"member": "InMe3", "note": "2p3/2 of surface Si bonded to 3 Si, and to C of the species; its sort is unchecked against measurements", "r²SCAN": 0.16, "HSE06": 0.16, "PBEsol": 0.14}], "agreement": {"margin": 0.1, "all methods": {"on_each_member's_sign": {"agree": 2, "disagree": 0, "too_close_to_tell": 2}, "on_each_pair's_order": {"agree": 0, "disagree": 0, "too_close_to_tell": 6}}, "HSE06 against r²SCAN": {"on_each_member's_sign": {"agree": 3, "disagree": 0, "too_close_to_tell": 1}, "on_each_pair's_order": {"agree": 2, "disagree": 0, "too_close_to_tell": 4}, "mean_difference": -0.0025, "mean_absolute_difference_as_percent_of_the_mean_size": 1.6, "mean_absolute_difference_in_changes_between_members_as_percent_of_their_mean_size": null}, "PBEsol against r²SCAN": {"on_each_member's_sign": {"agree": 2, "disagree": 0, "too_close_to_tell": 2}, "on_each_pair's_order": {"agree": 0, "disagree": 0, "too_close_to_tell": 6}, "mean_difference": -0.02, "mean_absolute_difference_as_percent_of_the_mean_size": 13.1, "mean_absolute_difference_in_changes_between_members_as_percent_of_their_mean_size": null}}}]}